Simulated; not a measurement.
{"step": "Ru(acac)2(CO)2* → Ru(CH3C(O)CHC(CH2)O)(acac)(CO)2* + H*", "covered_by": "Zn*, 25 in the cell, or 15.7 a nm²", "abbreviations": {"acac": "acetylacetonate, C5H7O2"}, "face": "Ru(0001)", "about": "Part of a network of reactions for the thermal atomic layer deposition of Ru on itself. The slab was cut from the crystal at rev-vdW-DF2's lattice (a = 2.711, c = 4.276 Å), and is 6.4 Å thick, with its lowest 50% of atoms held. In rev-vdW-DF2's tests of this slab with Cl, CO and an adatom, a finer k-mesh than the energies' moved an energy of adsorption by up to 0.01 eV (0.5%), a wider cell (where the site was the same) by 0.01 eV (0.6%), and more held layers by 0.07 eV (3.3%), where the percentages are of those energies' mean size.", "method": "Plane-wave PAW DFT in our DFT code. rev-vdW-DF2 made the structures and vibrations, from starts that learned potentials proposed, and r²SCAN+rVV10, optB88-vdW and RPBE are single points on those structures. optB88-vdW is close kin to rev-vdW-DF2, so their agreement shows little. RPBE has no dispersion, so it binds large fragments too weakly, to the slab and to each other. A star marks what is adsorbed. Energies are electronic, with no zero-point energy unless they say so. PET-MAD ran with D3 dispersion. The slab is Ru100, with its lowest 50 atoms held, in a cell of 1.59 nm² by 30 Å, with a dipole correction. Its k-mesh is 2×2 shifted for structures and 3×3 shifted for energies, which are extrapolated from a Gaussian smearing of 0.2 eV. Each energy had a search for lower electronic states. rev-vdW-DF2's also tested for a magnet, and the other methods have spin only where it found one. In a bond or a structure the slab's atoms are marked (s) and the layer's (l), and z is from the slab's highest atom under the layer alone. Atoms count as bonded within 1.22 times the sum of their covalent radii plus 0.1 Å, and hollows of different stacking aren't told apart. Wavenumbers are with the slab held still, so by the reduced mass the stretch of a bond to one of its atoms is too low, by up to about half where that atom is much the lighter. The layer is held still too, so the stretch of a heavy atom's bond to one of its light atoms can be several times too low. The layer serves as the surface. Its atoms stay near their places in the lowest arrangement found in which all touch the slab, and none of the slab's moves by over about 1.8 Å. Each energy is taken against that layer alone. Whatever the equation names is added to the whole layer. Whether such a layer would form, or last at a process's temperature, isn't tested here. Each reactant and product is at its lowest found, in a cell of its own with the whole layer. But Ru(acac)2(CO)2* was sought by landing the free molecule, so a lower form may lie behind a barrier. A path may pass through such a form, and the values still count from the given one.", "the_layer_alone_in_rev-vdW-DF2": {"copies_by_their_bonds": {"Zn to 3 Ru": 25}, "contacts_of_bonding_length_between_copies": {"Zn–Zn": 75}}, "search": "The learned potential PET-MAD began 18 scans and 40 guesses with the bonds half made, and refined the lowest. DFT tried 2 of its lowest paths, and a lower one may exist. Moves between sites are taken to be faster than the step.", "known_errors": ["Against 15 barriers of small molecules on Ru, Rh, Ir and NiAl, derived from measurements (three are those of functionals that match molecular beams, one of them RPBE), the mean absolute error was 0.41 eV (46% of the mean size) in rev-vdW-DF2, 0.50 (55%) in r²SCAN+rVV10, 0.35 (39%) in optB88-vdW and 0.16 (18%) in RPBE. On average rev-vdW-DF2 put the 7 from the gas 0.56 eV (77%) too low, the 5 splittings on the surface 0.29 eV (31%) too low and the 3 recombinations 0.28 eV (22%) too high. In rev-vdW-DF2, 29 differences between them of over 0.2 eV (0.87 on average) were 58% off, and 86% had the right sign. So rev-vdW-DF2 missed our pass mark (0.2 eV and 25%, with differences under 50% off and 85% right in sign). RPBE met it. Trends between faces are barely tested. No measured case had a halogen, a precursor or a large ligand, or was on Mo or a silicide.", "In all 26 whole reactions that were checked against tabulated enthalpies (of metal halides, carbonyls and RuO₄), all four methods put the way from the gaseous precursor to the film too far uphill, by a mean 1.6 to 1.9 eV a molecule (47% to 57% of the mean size). Their spread doesn't show this error, and how it's shared among the steps is unknown.", "That check is of clean faces. Among spectators only two values were checked, water's binding among O on Ru and CO's barrier to burning among O on Rh (with 0.44 of a layer, against the measured 0.5), and the mean absolute error was 0.18 eV (20% of the mean size) in rev-vdW-DF2, 0.33 (37%) in r²SCAN+rVV10, 0.18 (21%) in optB88-vdW and 0.27 (30%) in RPBE. These are too few for a pass.", "A lower arrangement may exist. A fragment that is no step's reactant has seldom had such a start.", "Of 161 random states and tops on covered faces, a search twice as long from another seed found one lower by over 0.1 eV for 29 (18%), by 1.12 eV at most, and only a higher one for 25. It found one for 1 of the 2 that had none.", "In 14 random cases with no spin in the narrower cells, VASP's r²SCAN+rVV10 gave the saddles' heights over their two ends within 0.008 eV of this program's on average (1.0% of their mean size), and 0.04 eV at worst."], "outcome": "The top is a saddle that was converged on DFT's forces, with a negative curvature along its mode. DFT relaxations from its two sides gave the structures before and after it. Those could stop at 0.05 eV/Å, so either may be a shelf and no true minimum.", "top_above_the_reactants_eV": {"covered": {"rev-vdW-DF2": 1.59, "r²SCAN+rVV10": 1.36, "optB88-vdW": 1.59, "RPBE": 2.88, "range": "1.52 eV, 82% of their mean size (0.23 eV without RPBE)"}, "clean": {"rev-vdW-DF2": 0.04, "r²SCAN+rVV10": 0.05, "optB88-vdW": 0.07, "RPBE": 0.06}}, "top_above_the_free_molecule_eV": {"covered": {"rev-vdW-DF2": 1.09, "r²SCAN+rVV10": 0.69, "optB88-vdW": 0.9, "RPBE": 3.18, "range": "2.49 eV, 170% of their mean size (0.40 eV without RPBE)", "signs": "agree"}, "clean": {"rev-vdW-DF2": -2.84, "r²SCAN+rVV10": -3.65, "optB88-vdW": -2.69, "RPBE": 0.58}}, "rise_of_the_top_from_the_clean_face_eV": {"rev-vdW-DF2": 3.93, "r²SCAN+rVV10": 4.33, "optB88-vdW": 3.6, "RPBE": 2.59, "range": "1.74 eV, 48% of their mean size (0.73 eV without RPBE)", "signs": "agree"}, "rates": {"about": "By transition-state theory, at kT/h over the highest in free energy of the top and the two sides, with no tunnelling, diffusion or count of equivalent paths. Where two fragments meet, a constant is per site, and is to be multiplied by both coverages. The adsorbate's atoms vibrate harmonically on a rigid slab, with imaginary modes and those under 50 cm⁻¹ raised to that, which understates the entropy of what is loosely bound. They leave out the layer's own vibrations and the entropy of its arrangements. The products apart have no energy here, so no rise to them is counted.", "°C": [200, 300, 400], "forward": {"rev-vdW-DF2_zero_point_change_to_the_top_eV": -0.23, "rev-vdW-DF2_prefactor_over_the_top_at_300_°C_per_s": "5.2e+11", "log10_rate_constant_per_s": {"rev-vdW-DF2": [-2.9, -0.3, 1.6], "r²SCAN+rVV10": [-0.3, 1.8, 3.4], "optB88-vdW": [-2.8, -0.2, 1.6], "RPBE": [-16.6, -11.6, -8.1], "range": [16.3, 13.4, 11.5], "range_without_RPBE": [2.6, 2.1, 1.8]}}, "from_the_gas": {"about": "Of an ideal gas that is trapped at every collision, and then either leaves or takes this step, on 15 sites a nm².", "collisions_per_site_and_s_at_10_Pa": [4300.0, 3900.0, 3600.0], "log10_chance_per_collision": {"rev-vdW-DF2": [-16.8, -14.9, -13.6], "r²SCAN+rVV10": [-12.4, -11.3, -10.5], "optB88-vdW": [-14.7, -13.2, -12.1], "RPBE": [-39.0, -33.2, -29.2], "range": [26.6, 21.9, 18.7], "range_without_RPBE": [4.4, 3.6, 3.1]}}}, "in_rev-vdW-DF2": {"apart": {"Ru(acac)2(CO)2*": "no bond to the slab"}, "along_the_path": {"before": {"eV_against_the_top_on_the_structures_mesh": -1.58, "parting_C16–H17_Å": 1.1, "bonded": "no bond to the slab"}, "top": {"eV_against_the_top_on_the_structures_mesh": 0.0, "parting_C16–H17_Å": 1.68, "bonded": "H to 1 Zn; O to 1 Zn; C to 1 Zn"}, "after": {"eV_against_the_top_on_the_structures_mesh": -0.81, "parting_C16–H17_Å": 3.02, "bonded": "C to 1 Zn; H to 2 Zn; O to 1 Zn"}}, "at_the_top": {"bonds_to_the_slab_Å": {"H17–Zn(l)": [1.76], "O21–Zn(l)": [2.2], "C22–Zn(l)": [2.44]}, "own_bonds_Å": {"C2–C6": 1.5, "Ru1–O7": 2.05, "C6–O7": 1.28, "C6–C8": 1.41, "C8–C10": 1.4, "C10–C11": 1.5, "Ru1–O15": 2.08, "C10–O15": 1.28, "C16–C20": 1.4, "Ru1–O21": 2.14, "C20–O21": 1.35, "C20–C22": 1.45, "C22–C24": 1.43, "C24–C25": 1.5, "Ru1–O29": 2.08, "C24–O29": 1.28, "Ru1–C30": 1.87, "C30–O31": 1.16, "Ru1–C32": 1.85, "C32–O33": 1.16}, "bader_charge_e": -0.66, "bader_charges_e": {"Ru1": 1.36, "C2": 0.01, "C6": 0.74, "O7": -1.08, "C8": -0.06, "C10": 0.75, "C11": 0.02, "O15": -1.1, "C16": -0.11, "C20": 0.58, "O21": -1.14, "C22": -0.16, "C24": 0.77, "C25": 0.01, "O29": -1.09, "C30": 0.93, "O31": -1.14, "C32": 0.98, "O33": -1.1}, "work_function_eV": {"the_layer_alone": 4.74, "with_it": 4.15}, "wavenumbers_cm-1": "1074i 21 24 31 46 56 59 61 70 74 81 83 85 112 118 134 146 171 178 190 203 219 227 240 243 255 276 290 300 364 403 414 425 439 465 513 522 524 542 544 561 588 620 628 647 653 674 676 778 785 841 874 895 923 940 947 992 1001 1001 1011 1012 1016 1017 1158 1194 1214 1253 1280 1294 1341 1343 1346 1392 1398 1406 1414 1420 1421 1424 1447 1462 1472 1513 1539 1938 2017 2935 2937 2955 2995 2997 3010 3028 3030 3035 3052 3055 3110 3126", "structure_Å": "Ru1 0.00 0.00 6.08; C2 -3.68 2.23 6.27; H3 -3.82 2.33 5.18; H4 -4.66 2.04 6.73; H5 -3.28 3.19 6.62; C6 -2.69 1.14 6.54; O7 -1.53 1.36 6.04; C8 -3.09 0.01 7.27; H9 -4.11 0.02 7.65; C10 -2.32 -1.13 7.58; C11 -2.92 -2.22 8.42; H12 -2.31 -2.36 9.33; H13 -2.88 -3.17 7.87; H14 -3.96 -2.01 8.71; O15 -1.12 -1.36 7.19; C16 -2.44 -2.78 4.77; H17 -3.41 -3.13 3.45; H18 -3.22 -2.08 5.05; H19 -2.53 -3.80 5.15; C20 -1.15 -2.24 4.64; O21 -1.01 -0.92 4.43; C22 0.04 -3.06 4.68; H23 -0.12 -4.15 4.70; C24 1.22 -2.65 5.37; C25 2.32 -3.64 5.60; H26 3.28 -3.22 5.26; H27 2.41 -3.83 6.68; H28 2.15 -4.59 5.08; O29 1.42 -1.51 5.90; C30 1.16 1.25 5.31; O31 1.94 2.08 5.10; C32 0.69 0.62 7.68; O33 1.11 1.00 8.69; Zn(l) -2.26 -3.05 2.11; Zn(l) -0.86 -0.58 2.26; Zn(l) 0.56 -3.04 2.29"}}, "notes": ["Ru(acac)2(CO)2* is bound differently on the clean face (Ru to 1 Ru; O to 1 Ru (×3); C to 1 Ru (×2); H to 1 Ru; C to 2 Ru), so the two faces' values are of unlike states.", "Ru(acac)2(CO)2* is taken as it lands from the gas, with no full bond from its Ru to the slab. A form with one may be much lower, and may be the one in which it lands on another face.", "In RPBE the reactant lies above the free molecule at this structure, so barriers and rates from that state mean little there."], "run_times": ["a search for a fragment's layers with the learned potential PET-MAD (129 atoms): 1,921 s on 16 vCPUs (Intel Xeon).", "anneals by molecular dynamics, and relaxations with a learned potential, and not DFT (125 atoms): 133 s on one shared H100.", "relaxations with a learned potential, and not DFT (125 atoms): 1 s on one shared H100.", "rev-vdW-DF2 relaxation of a slab in our DFT code, 2 runs (125 atoms): 103 to 199 s each on 16 vCPUs (AMD EPYC, Intel Xeon).", "rev-vdW-DF2 single point on a slab in our DFT code, with a search for lower electronic states, 2 runs (125 atoms): 157 to 946 s each on 16 vCPUs (AMD EPYC, Intel Xeon).", "a search for a fragment's poses with the learned potential PET-MAD (158 atoms): 1,531 s on 16 vCPUs (AMD EPYC).", "a search for a step's saddles with the learned potential PET-MAD (158 atoms): 2,821 s on 16 vCPUs (Intel Xeon).", "rev-vdW-DF2 search for a saddle and its ends in our DFT code, with the learned potential PET-MAD choosing the steps (158 atoms): 3,575 s on 16 vCPUs (AMD EPYC).", "a run of our DFT code that needed more memory, 2 runs (125 to 158 atoms): 207 to 373 s each on 16 vCPUs (AMD EPYC, Intel Xeon).", "rev-vdW-DF2 single point on a slab in our DFT code, with a search for lower electronic states, 2 runs (125 to 158 atoms): 466 to 697 s each on 32 vCPUs (AMD EPYC).", "r²SCAN+rVV10 single point on a slab in our DFT code, with a search for lower electronic states, 2 runs (125 to 158 atoms): 500 to 843 s each on 16 vCPUs (AMD EPYC, Intel Xeon).", "optB88-vdW single point on a slab in our DFT code, with a search for lower electronic states, 2 runs (125 to 158 atoms): 170 to 298 s each on 16 vCPUs (Intel Xeon).", "RPBE single point on a slab in our DFT code, with a search for lower electronic states, 2 runs (125 to 158 atoms): 156 to 166 s each on 16 vCPUs (AMD EPYC, Intel Xeon).", "rev-vdW-DF2 force constants of an adsorbate by finite differences in our DFT code, 6 runs (158 atoms): 1,714 to 3,214 s each on 16 vCPUs (AMD EPYC, Intel Xeon)."]}